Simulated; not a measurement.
{"formula": "Sr2CoNbO6", "space_group": "Fm-3m", "property": "infrared spectrum", "method": {"name": "r²SCAN+U (U = 2.3 eV on Co), from the harmonic vibrations at Γ and the Born charges", "program": "dft", "known_error": "In our tests of r²SCAN on 200 measured infrared and Raman lines of 41 crystals, half of the frequencies were within 1.6% and nine in ten within 7%, soft ones worst, but no intensity was compared with a measurement."}, "notes": ["By symmetry, the optical modes are A1g + Eg + 2T2g, seen in Raman spectra alone; 4T1u, seen in infrared spectra alone; and T1g + T2u, seen in neither.", "Only a few kinds of bond are examined in naming a mode's motion, so it may also stretch others.", "The lines are at their harmonic, transverse frequencies. Stability away from Γ wasn't calculated. Intensities are areas, averaged over directions and for a mole of the formula as it's written. A relative one has the largest as 100, and is null where symmetry forbids the line. Only the main shares of the kinetic energy are given.", "The remaining notes are on the crystal's structure and ground state.", "In a compound of low-spin Fe, Co or Ni without moments, the gap in r²SCAN+U can be too wide as well as too narrow."], "values": {"infrared_active_lines": 4, "strongest_line_cm-1": 583, "its_intensity_km_per_mol": 6812, "total_intensity_km_per_mol": 13616, "highest_polar_longitudinal_frequency_cm-1": 779, "lines": [{"frequency_cm-1": 44, "symmetry": "T1g", "relative_intensity": null, "raman_active": false, "kinetic_energy": "O 100%"}, {"frequency_cm-1": 142, "symmetry": "T2g", "relative_intensity": null, "raman_active": true, "kinetic_energy": "Sr 100%"}, {"frequency_cm-1": 149, "symmetry": "T1u", "relative_intensity": 15, "raman_active": false, "kinetic_energy": "Sr 58%, O 20%"}, {"frequency_cm-1": 310, "symmetry": "T2u", "relative_intensity": null, "raman_active": false, "kinetic_energy": "O 100%"}, {"frequency_cm-1": 330, "symmetry": "T1u", "relative_intensity": 52, "raman_active": false, "kinetic_energy": "Nb 64%, O 28%"}, {"frequency_cm-1": 402, "symmetry": "T1u", "relative_intensity": 33, "raman_active": false, "kinetic_energy": "Co 65%, O 33%"}, {"frequency_cm-1": 438, "symmetry": "T2g", "relative_intensity": null, "raman_active": true, "kinetic_energy": "O 100%"}, {"frequency_cm-1": 583, "symmetry": "T1u", "relative_intensity": 100, "raman_active": false, "kinetic_energy": "O 96%", "motion": "stretches Nb–O and Co–O"}, {"frequency_cm-1": 666, "symmetry": "Eg", "relative_intensity": null, "raman_active": true, "kinetic_energy": "O 100%", "motion": "stretches Nb–O and Co–O"}, {"frequency_cm-1": 845, "symmetry": "A1g", "relative_intensity": null, "raman_active": true, "kinetic_energy": "O 100%", "motion": "stretches Nb–O and Co–O"}]}, "structure": {"cell": {"a": 7.771}, "sites": [["Sr", "8c", 0.25, 0.25, 0.25], ["Co", "4a", 0, 0, 0], ["Nb", "4b", 0.5, 0.5, 0.5], ["O", "24e", 0.2462, 0, 0]], "relaxed_in": "r²SCAN+U (U = 2.3 eV on Co)", "starting_structure": "a calculated one from the Alexandria database"}, "ground_state": {"method": "r²SCAN+U", "program": "dft", "energy_above_hull_meV_per_atom": 0, "magnetic_order": "none"}, "notes_on_the_results": {"notes": ["The Born charges, as means over directions and each element's atoms, are 2.56 for Sr, 3.30 for Co, 7.80 for Nb and −2.70 for O. A line's dipole needn't follow from the mean Born charges, since their principal values run from −4.92 to −1.60 for O. A flat surface's strongest phonon polariton, at which the permittivity is −1, lies at 748 cm⁻¹."]}, "run_times": {"this_property": ["r²SCAN+U DFPT Γ-point phonons, permittivity and Born charges with their ground state (10 atoms, 5×5×5 k-mesh, further k-points of its own for the field's response): 29 s on 16 vCPUs (AMD EPYC)."]}}